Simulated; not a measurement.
{"formula": "CrSbSe3", "space_group": "Pnma", "property": "Bader charges", "method": {"name": "r²SCAN+rVV10, with Bader's analysis of the density", "program": "our DFT code", "known_error": "In our tests on over 100 crystals, our DFT code's and VASP's mean charges of an element differed by 0.01 e in the median, and by about 0.3 e at most, in perchlorates, where our DFT code's match a calculation with all the electrons."}, "notes": ["Sites are numbered by element in the order of the structure's list, and are given only where an element's atoms differ by 0.05 e or more.", "A Bader charge is not an oxidation state: in a salt it's usually smaller, and in an alloy it also counts how the atoms share the space.", "Our own script averages the atoms' charges, and gives any maximum of the density on a bond between two like atoms of a non-metal or metalloid to those atoms.", "The values leave out spin–orbit coupling.", "The remaining notes are on the crystal's structure and ground state.", "Without a U, the gap in r²SCAN+rVV10 of a compound with moments on an open d shell can be several times too narrow.", "r²SCAN+rVV10 can choose the wrong magnetic order, or give one to a crystal that really has none."], "values": {"mean_charges_e": {"Cr": 1.25, "Sb": 1.01, "Se": -0.75}, "charges_of_unlike_sites_e": {"Se1": -0.79, "Se2": -0.65, "Se3": -0.82}, "mean_basin_volumes_Å3": {"Cr": 10.8, "Sb": 23.8, "Se": 27.6}}, "structure": {"cell": {"a": 9.248, "b": 3.802, "c": 13.365}, "sites": [["Cr", "4c", 0.1568, 0.25, 0.0442], ["Sb", "4c", 0.0295, 0.25, 0.6583], ["Se", "4c", 0.1729, 0.25, 0.4837], ["Se", "4c", 0.286, 0.25, 0.2128], ["Se", "4c", 0.4991, 0.25, 0.6076]], "relaxed_in": "r²SCAN+rVV10", "starting_structure": "a calculated one from the Materials Project"}, "ground_state": {"method": "r²SCAN+rVV10", "program": "our DFT code", "energy_above_hull_meV_per_atom": 0, "magnetic_order": "ferromagnetic"}, "run_times": {"this_property": ["Our DFT code, r²SCAN+rVV10 single point with Bader charges (20 atoms, 80 k-points, spin-polarised): 58 s on 16 vCPUs (AMD EPYC)."]}}